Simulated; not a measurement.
{"formula": "KNa2NiO2", "space_group": "I4/mmm", "property": "band gap and magnetic moments under pressure", "method": {"name": "r²SCAN, from cells of slightly less and more volume with the shape and atoms relaxed, at 0 K", "program": "dft", "known_error": "In our tests of r²SCAN on nine mostly stiff crystals without moments, the gap's dE/d ln V was on average 1.0 eV from the measured one and its dE/dP 7 meV per GPa, though a soft crystal's error per GPa can be many times that, and those tests say nothing of a magnet's slopes."}, "notes": ["The remaining notes are on the crystal's structure and ground state.", "r²SCAN can choose the wrong magnetic order, or give one to a crystal that really has none."], "caution": "Some of these results are doubtful; see the notes after them.", "values": {"gap_slope_with_pressure_meV_per_GPa": -9.6, "gap_slope_with_log_volume_eV": 0.43, "least_direct_gap_slope_with_log_volume_eV": 0.33, "log_moment_slope_with_log_volume": 0.14, "hydrostatic_bulk_modulus_GPa": 45.1}, "structure": {"cell": {"a": 4.621, "c": 9.083}, "sites": [["K", "2a", 0, 0, 0], ["Na", "4d", 0, 0.5, 0.25], ["Ni", "2b", 0, 0, 0.5], ["O", "4e", 0, 0, 0.3069]], "relaxed_in": "r²SCAN", "starting_structure": "a calculated one from the Materials Cloud three-dimensional crystals database, as copied in the data set Massive Atomic Diversity"}, "ground_state": {"method": "r²SCAN", "program": "dft", "energy_above_hull_meV_per_atom": 18, "band_gap_eV": 0.8, "magnetic_order": "antiferromagnetic", "kind_of_order_is_decided_in_this_method": false}, "notes_on_the_results": {"notes": ["With 2% less and more volume (steps of 0.02 in ln V), and the shape and atoms relaxed, in the same magnetic order, the pressure changes by +0.95 and −0.86 GPa, which is a bulk modulus of 45.1 GPa. Each 1% of volume changes a by 0.35% and c by 0.31%.", "The r²SCAN gap changes by −9 meV when squeezed and by +9 meV when stretched, so dE/d ln V is 0.43 eV and dE/dP is −9.6 meV per GPa.", "The least direct gap changes by −7 meV when squeezed and by +6 meV when stretched, so its dE/d ln V is 0.33 eV and its dE/dP is −7.2 meV per GPa.", "The integral of the spin density's size, which is 0.21 μB per atom, changes by −0.28% when squeezed and by +0.28% when stretched, so d ln m/d ln V is 0.14.", "A slope of under 1 eV in the volume is within the method's error, so even its sign is unsure.", "The remaining notes are on the crystal's structure and ground state.", "The magnetic order is undecided, since the lowest states are too close to rank with confidence.", "The gap depends on the order: in r²SCAN and on the same k-points, another state, with a net moment of 1.0 μB per formula unit, has a gap that is 0.10 eV narrower.", "In its magnetic order, a distortion shifts atoms by up to 0.03 Å, which is averaged out in the structure that is given.", "Without a U, the gap in r²SCAN of a compound with moments on an open d shell can be several times too narrow."]}, "run_times": {"this_property": ["r²SCAN relaxation in a fixed cell, 9 runs (12 atoms, 240 k-points, spin-polarised): from 13 s (1 step) to 29 s (4 steps) on 16 vCPUs (AMD EPYC), summing to 2.9 min.", "r²SCAN single point with band energies, 3 runs (12 atoms, 240 k-points, bands at 64 k-points, spin-polarised): 12 to 17 s each on 16 vCPUs (AMD EPYC), summing to 45 s.", "Together these used 58 vCPU-minutes."]}}